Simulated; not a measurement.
{"site": "one of the stack's own Zn–O bonds", "place": "0.2 Å into the amorphous HfO₂ from interface 1, amorphous InGaZn₄O₇ under amorphous HfO₂", "stack": "amorphous HfO₂ on amorphous InGaZn₄O₇", "series": ["the reactions of one bond (at Zn37–O210, one of the stack's own Zn–O bonds) in a stack of amorphous HfO₂ on amorphous InGaZn₄O₇, by the reagent", "the step X–Y + H₂ → X–H + H–Y (X and Y are the bond's own atoms), at the bonds of one interface in a stack of amorphous HfO₂ on amorphous InGaZn₄O₇, at interface 1, amorphous InGaZn₄O₇ under amorphous HfO₂"], "model": "The clean cell has 263 atoms and is 11.0 × 11.0 Å in the plane. It repeats 14 Å of amorphous InGaZn₄O₇ and 12 Å of amorphous HfO₂, with no vacuum. The periodic stack has 14 Å of amorphous InGaZn₄O₇ and 12 Å of amorphous HfO₂, with two abrupt interfaces and no hydrogen. Both glasses were melted and quenched together, with walls to keep their cations from mixing, on the learned potential NEP89, and then annealed on the learned potential PET-MAD, while a restraint kept the layers from polarising along the normal. This one was chosen from 10 that r²SCAN relaxed, by their energies, gaps, built-in fields and odd coordinations. r²SCAN aged it by keeping whichever of 560 local disturbances lowered it, and relaxed its atoms and its period at a fixed area. It is one model of many possible local structures.", "method": "Plane-wave PAW DFT in our DFT code, with waves that fade out about a cutoff of 510 eV and end at 561, the one k-point (¼, ¼, ¼) and 0.01 eV of Gaussian smearing. A model of springs sketched routes for this step, with its possible partners and the sides from which they meet. A learned potential followed those, and proposed 2 routes. The meta-GGA r²SCAN took a single point at each one's top, and relaxed the ends of each, with all atoms free in a fixed lattice. It ran a climbing-image nudged elastic band of five inner images on 1 of them. The screened hybrid HSE06 then relaxed that route's ends and band again. The values in the double range-separated hybrid HISS are single points on HSE06's structures. The values in r²SCAN+rVV10 and the GGA RPBE are single points on r²SCAN's structures. The periodic images of each stage's fitted dipole are removed by this study's own model of layered dielectrics. Every functional's start, top and end were solved with a search for lower electronic states. This is one step at one site of one model, and another mechanism can be lower. The energies have no vibrations, tunnelling or temperature.", "known_errors": "Against 10 measured activation energies of H₂'s reaction with dangling bonds and of the H's loss, with zero-point terms, HSE06 was 0.35 eV off on average (16% of their size). That missed our marks, but beat predicting no change between like cases. The others' mean misses were: HISS 0.36 eV (17%), r²SCAN 0.39 eV (18%). At the Si and Ge of a channel, its barriers counted from H₂ in the gas were on average 0.33 eV too low (21%), and its energies to free an H atom 0.48 eV too high (18%). Some of the measured barriers count from H₂ dissolved in the oxide, which could move that first error by 0.1 eV (6%) either way. Those are all in Si, SiGe, SiC or SiO₂, and no other material's, passivant's or step's energy was checked. In 162 cases drawn at random, a wider search from another seed found a top over 0.1 eV lower in r²SCAN for 11, by up to 1.05 eV (65% of its barrier). In 124 cases, VASP's r²SCAN barrier on the same structures differed by 0.01 eV on average (0.9%).", "notes": ["In HSE06 and r²SCAN the program warned that an end may lie above its minimum, which would make the barrier from it too low.", "In r²SCAN another route's start, with the reactants placed otherwise, lies 1.40 eV under this one's, so the barrier from there is that much higher."], "conventions": "The reaction energy is the end's less the start's. Each is this route's own local minimum, with the reactants or the products side by side, and their lowest form can lie well under it. Atoms keep their numbers in the clean stack, but for added ones and the site's own H, which follow those, and z runs across the layers. Each near atom is given in one periodic image, so a bond may cross the cell's edge. An IAO charge is an atom's charge in our DFT code's intrinsic atomic orbitals.", "bonds_in_HSE06": {"broken": ["Hf158–O210", "H264–H265"], "formed": ["Zn50–H264", "Hf168–O218", "Hf182–O192", "O210–H265"]}, "reverse_barrier_eV": {"HSE06": 1.06, "HISS": 1.05, "r²SCAN": 0.99, "r²SCAN+rVV10": 0.99, "RPBE": 1.0}, "eV over the neutral site alone and H₂ in the gas": {"start": {"HSE06": 2.0, "HISS": 1.94, "r²SCAN": 1.94, "r²SCAN+rVV10": 1.82, "RPBE": 2.42}, "top": {"HSE06": 2.23, "HISS": 2.2, "r²SCAN": 2.14, "r²SCAN+rVV10": 2.02, "RPBE": 2.76}, "end": {"HSE06": 1.18, "HISS": 1.15, "r²SCAN": 1.15, "r²SCAN+rVV10": 1.03, "RPBE": 1.76}}, "agreement_of_the_functionals": {"spread_of_the_barrier": "0.15 eV, or 63% of HSE06's barrier", "all_give_the_reaction_energy_one_sign": true}, "paths": {"HSE06": {"distance_along_it_angstrom": [0.0, 0.68, 1.09, 1.81, 2.53, 3.36, 4.14], "uncorrected_energy_eV": [0.0, -0.02, -0.03, 0.23, -0.22, -0.68, -0.83], "lengths_angstrom": {"Zn37–O210": [3.33, 3.39, 3.38, 2.98, 2.88, 2.78, 2.65], "Zn37–H264": [1.83, 1.8, 1.79, 1.61, 1.54, 1.57, 1.6], "Zn50–H264": [2.82, 2.84, 2.78, 2.62, 2.12, 1.8, 1.79], "Hf158–O210": [2.25, 2.29, 2.36, 2.86, 3.0, 3.05, 3.15], "Hf168–O218": [2.97, 2.96, 2.94, 2.91, 2.89, 2.82, 2.67], "Hf182–O192": [2.93, 2.97, 2.98, 2.88, 2.79, 2.7, 2.52], "O210–H265": [1.79, 1.98, 2.0, 1.3, 0.98, 0.99, 1.01], "H264–H265": [0.75, 0.76, 0.77, 0.93, 1.7, 2.56, 3.13]}}, "r²SCAN": {"distance_along_it_angstrom": [0.0, 0.83, 1.27, 2.03, 2.81, 3.55, 4.3], "uncorrected_energy_eV": [0.0, -0.04, -0.04, 0.18, -0.26, -0.66, -0.8], "lengths_angstrom": {"Zn37–O210": [3.33, 3.4, 3.39, 2.99, 2.87, 2.77, 2.64], "Zn37–H264": [1.82, 1.79, 1.78, 1.6, 1.54, 1.56, 1.59], "Zn50–H264": [2.81, 2.85, 2.82, 2.61, 2.04, 1.8, 1.78], "Hf158–O210": [2.25, 2.3, 2.39, 2.89, 3.03, 3.08, 3.15], "Hf168–O218": [2.96, 2.95, 2.92, 2.89, 2.87, 2.81, 2.66], "Hf182–O192": [2.94, 2.98, 2.99, 2.88, 2.78, 2.7, 2.54], "O210–H265": [1.8, 2.06, 2.05, 1.31, 0.98, 0.99, 1.01], "H264–H265": [0.75, 0.77, 0.77, 0.93, 1.78, 2.55, 3.11]}}}, "hydrogen's_vibrations_in_r²SCAN": {"moving_atoms_with_all_others_held": ["H264", "H265"], "harmonic_modes_per_cm": {"start": [481, 741, 837, 892, 1055, 4103], "top": ["293i", 734, 1098, 1322, 1760, 1917], "end": [744, 941, 1128, 1154, 1655, 2676], "H₂ in the gas": [4437]}, "zero_point_energy_to_add_eV": {"barrier": {"H": -0.079, "D": -0.056}, "top_over_H₂_in_the_gas": {"H": 0.15, "D": 0.11}, "reverse_barrier": {"H": -0.091, "D": -0.064}, "reaction_energy": {"H": 0.012, "D": 0.008}}}, "electrons_in_HSE06": {"gap of amorphous InGaZn₄O₇, eV": 2.47, "start": {"iao_charges": {"H264": -0.02, "H265": 0.03, "Zn37": 1.49, "O210": -0.8}}, "top": {"iao_charges": {"H264": -0.28, "H265": 0.18, "Zn37": 1.45, "O210": -0.78}, "localised orbitals over the valence edge of amorphous InGaZn₄O₇": [{"eV": 0.7, "spin": "both", "filling": 1.0, "largest_shares": {"H264": 0.18, "O210": 0.16, "O220": 0.13, "O127": 0.12}}]}, "end": {"iao_charges": {"H264": -0.53, "H265": 0.36, "Zn37": 1.41, "O210": -0.8}, "localised orbitals over the valence edge of amorphous InGaZn₄O₇": [{"eV": 0.9, "spin": "both", "filling": 1.0, "largest_shares": {"H264": 0.28, "O220": 0.13, "O137": 0.11, "O127": 0.09}}]}}, "ends_in_HSE06": {"start": [{"atom": "H264", "bonds_angstrom": {"H265": 0.755, "Zn37": 1.831}, "bond_angles_degrees": [83.7]}, {"atom": "H265", "bonds_angstrom": {"H264": 0.755}}, {"atom": "Zn37", "bonds_angstrom": {"H264": 1.831, "O137": 1.934, "O117": 1.96, "O127": 2.148}, "bond_angles_degrees": [65.8, 104.0, 104.1, 106.2, 108.9, 144.9]}, {"atom": "O210", "bonds_angstrom": {"Hf175": 1.975, "Hf182": 2.168, "Hf158": 2.247}, "bond_angles_degrees": [93.5, 105.2, 146.6]}], "end": [{"atom": "H264", "bonds_angstrom": {"Zn37": 1.603, "Zn50": 1.786}, "bond_angles_degrees": [102.8]}, {"atom": "H265", "bonds_angstrom": {"O210": 1.006}}, {"atom": "Zn37", "bonds_angstrom": {"H264": 1.603, "O117": 1.915, "O137": 2.113, "O127": 2.141}, "bond_angles_degrees": [80.8, 86.6, 102.7, 104.6, 111.1, 166.3]}, {"atom": "O210", "bonds_angstrom": {"H265": 1.006, "Hf175": 2.049, "Hf182": 2.241}, "bond_angles_degrees": [100.1, 112.2, 146.7]}]}, "near_atoms_in_HSE06_angstrom": {"start": {"H265": [-0.22, -0.07, 0.07], "H264": [-0.54, 0.11, -0.58], "O210": [0.47, 0.66, 1.56], "Zn37": [0.68, -1.06, -1.27], "O131": [-2.21, 0.77, 0.42], "Hf175": [0.87, 2.12, 0.29], "O220": [0.76, 1.22, -1.74], "O117": [1.71, -1.74, 0.25], "O127": [-1.28, -1.9, -0.99], "O136": [-0.97, -1.76, 1.73], "Hf182": [1.01, -1.31, 2.28], "Hf162": [-2.62, -1.44, 0.63], "Zn50": [-2.05, -1.17, -2.59], "O104": [-2.23, 0.86, -2.48], "Ga6": [-3.11, 1.54, -0.96], "O190": [3.41, 0.22, -1.29], "Zn35": [-0.53, 1.9, -2.97], "O77": [-1.24, 0.23, 3.56], "O137": [1.33, -1.91, -2.89], "O213": [1.79, -0.03, 3.55], "Hf168": [-2.57, 1.34, 2.45], "O195": [1.62, 2.88, 2.05], "Zn26": [-0.67, -3.66, -0.44], "Hf158": [0.63, 1.6, 3.6], "O192": [0.26, -3.98, 1.32], "O98": [-1.21, -0.89, -4.38], "Ga11": [-0.08, 0.16, -5.31], "O218": [-3.95, -0.49, 4.35]}, "top, those over 0.1 Å from the start": {"H265": [0.0, 0.0, 0.0], "H264": [-0.29, -0.07, -0.88], "O210": [0.5, 0.44, 1.12], "Zn37": [0.59, -1.37, -1.25], "O220": [0.7, 1.62, -1.73], "O117": [1.73, -1.9, 0.22], "O127": [-1.38, -2.08, -0.98], "Hf182": [0.96, -1.36, 2.2], "O213": [1.67, 0.02, 3.39], "O195": [1.59, 2.76, 2.11], "Zn26": [-0.7, -3.8, -0.4], "Hf158": [0.57, 1.62, 3.71]}, "end, those over 0.1 Å from the start": {"H265": [-0.65, 0.31, 0.62], "H264": [-0.08, -0.3, -2.39], "O210": [0.32, 0.3, 0.87], "Zn37": [0.64, -1.2, -1.28], "O131": [-2.1, 0.69, 0.41], "O220": [0.67, 1.69, -1.72], "O117": [1.72, -1.89, 0.14], "O127": [-1.31, -1.93, -0.79], "O136": [-1.18, -1.73, 1.89], "Hf182": [0.87, -1.47, 2.12], "Hf162": [-2.73, -1.51, 0.63], "Zn50": [-1.69, -1.06, -2.54], "O190": [3.3, 0.27, -1.33], "Zn35": [-0.62, 1.91, -3.04], "O137": [1.39, -2.14, -3.02], "O213": [1.55, -0.01, 3.21], "Hf168": [-2.7, 1.28, 2.5], "O195": [1.55, 2.66, 2.1], "Hf158": [0.53, 1.61, 3.74], "O192": [0.23, -3.8, 1.38], "O98": [-1.33, -0.92, -4.56], "O218": [-3.88, -0.4, 4.2]}}, "run_times": ["r²SCAN relaxation in our DFT code (263 atoms): 108 s on 16 vCPUs (AMD EPYC).", "r²SCAN single point with a search for lower states in our DFT code, 4 runs (263 to 265 atoms): 173 to 333 s each on 32 vCPUs (AMD EPYC).", "sketches of the reaction's routes from a model of springs: 6 s on 2 vCPUs (AMD EPYC).", "searches for saddles and their ends with a learned potential, and not DFT (265 atoms): 81 s on one shared H100.", "r²SCAN single point in our DFT code, 2 runs (265 atoms): 114 to 165 s each on 16 vCPUs (AMD EPYC).", "r²SCAN relaxation of a reaction's end in our DFT code, 4 runs (265 atoms): 203 to 577 s each on 16 vCPUs (AMD EPYC, Intel Xeon).", "r²SCAN elastic band in our DFT code (265 atoms): 1,210 s on 32 vCPUs (AMD EPYC).", "HSE06 relaxation in our DFT code (263 atoms): 42 s on one H200.", "HSE06 single point with a search for lower states in our DFT code (263 atoms): 1,211 s on 32 vCPUs (AMD EPYC).", "HSE06 relaxation of a reaction's end in our DFT code, 2 runs (265 atoms): 21 to 22 s each on one H200.", "HSE06 elastic band in our DFT code (265 atoms): 156 s on one H200.", "HSE06 single point with a search for lower states in our DFT code, 2 runs (265 atoms): 65 to 71 s each on one H200.", "HSE06 single point with a search for lower states in our DFT code (265 atoms): 65 s on one H100.", "HISS single point with a search for lower states in our DFT code, 3 runs (265 atoms): 81 to 126 s each on one H200.", "HISS single point with a search for lower states in our DFT code (263 atoms): 1,617 s on 32 vCPUs (AMD EPYC).", "RPBE single point with a search for lower states in our DFT code, 4 runs (263 to 265 atoms): 125 to 155 s each on 32 vCPUs (AMD EPYC).", "r²SCAN+rVV10 single point with a search for lower states in our DFT code, 4 runs (263 to 265 atoms): 150 to 161 s each on 32 vCPUs (AMD EPYC).", "r²SCAN displacements of hydrogen in our DFT code, 3 runs (265 atoms): 621 to 681 s each on 16 vCPUs (AMD EPYC)."]}